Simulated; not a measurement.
{"formula": "BaAu2GeSe4", "space_group": "I222", "property": "relaxed structure and formation energy", "method": {"name": "r²SCAN+rVV10", "program": "our DFT code", "known_error": "On compounds with a large volume per atom in our tests, it missed measured formation enthalpies by 0.06 eV per atom and volumes by 1.7% on average. Its competing phases and elements may have used any of our builds. Put on one zero, their energies agreed within 0.13 meV per atom in nine of ten, but about one magnetic run in fifty ended in another state."}, "notes": ["A learned potential took the relaxation's first steps, and DFT finished it. No distortion of lower symmetry was looked for, except any that an order of spins or orbitals brings, so the crystal may be unstable against one.", "The values with spin–orbit coupling rest on a further run, with no atom moved. All the others leave it out. In our tests on six compounds, our DFT code and VASP differed by 0.01 eV per atom on average in the coupling's effect on the formation energy.", "The hull is built from a list of measured and predicted phases of these elements, in the same method. Most of those were relaxed by a learned potential and then loosely by DFT, which in a few left the potential's cell as it was.", "In our tests the cohesive energies of 22 transition metals missed by 0.4 eV per atom on average, and a compound carries its elements' errors in proportion.", "The formation energy is relative to bcc Ba, fcc Au, diamond Ge and trigonal Se.", "Our list of phases has no other structure of this formula, so none was compared."], "caution": "Some of these results are doubtful; see the notes after them.", "structure": {"cell": {"a": 6.685, "b": 7.936, "c": 8.295}, "sites": [["Ba", "2a", 0, 0, 0], ["Au", "4j", 0, 0.5, 0.1761], ["Ge", "2c", 0, 0, 0.5], ["Se", "8k", 0.2, 0.1769, 0.6668]], "relaxed_in": "r²SCAN+rVV10", "before_relaxation": {"source": "a calculated one, made by putting other elements into a structure from the Materials Project or the Crystallography Open Database and relaxing it with the learned potential PET-OMat", "space_group": "I222", "cell": {"a": 6.777, "b": 8.019, "c": 8.564}, "sites": [["Ba", "2a", 0, 0, 0], ["Au", "4j", 0, 0.5, 0.1732], ["Ge", "2c", 0, 0, 0.5], ["Se", "8k", 0.2004, 0.1749, 0.6674]]}}, "values": {"formation_energy_eV_per_atom": -0.773, "energy_above_hull_meV_per_atom": 12, "cohesive_energy_eV_per_atom": 3.86, "band_gap_eV": 0.61, "gap_is_direct": true, "least_direct_gap_eV": 0.61, "density_g_per_cm3": 6.94, "volume_Å3_per_atom": 27.51, "magnetic_order": "none", "formation_energy_with_spin_orbit_eV_per_atom": -0.761, "band_gap_with_spin_orbit_eV": 0.59, "least_direct_gap_with_spin_orbit_eV": 0.59, "dimensions_of_bonding": 3, "is_polar": false, "nearest_neighbours_Å": {"Ge–Se": 2.38, "Au–Se": 2.45, "Ba–Se": 3.38}, "neighbours": {"Ba": "8 Se (4 at 3.38 and 4 at 3.54 Å)", "Au": "4 Se (2 at 2.45 and 2 at 3.17 Å, the nearest two 176° apart) and 1 Au at 2.92 Å [AuSe₄, with angles of 84, 98, 132 and 176°; 2 more Se at 3.75 Å]", "Ge": "4 Se at 2.38 Å [GeSe₄ tetrahedron]", "Se": "1 Ge at 2.38 Å, 2 Au at 2.45 and 3.17 Å and 2 Ba at 3.38 and 3.54 Å"}, "shortest_distances_of_other_pairs_Å": {"Au–Ge": 3.65}, "lowest_mixture_of_other_formulas": [{"formula": "BaGeSe3", "space_group": "P2_1/c", "share_of_atoms": 0.625, "formation_energy_eV_per_atom": -1.222, "structure_is_by_analogy": true}, {"formula": "AuSe", "space_group": "C2/m", "share_of_atoms": 0.25, "formation_energy_eV_per_atom": -0.088, "structure_is_from": "the Materials Project"}, {"formula": "Au", "share_of_atoms": 0.125}], "energy_above_that_mixture_meV_per_atom": 12}, "notes_on_the_results": {"notes": ["With a gap as narrow as this crystal's, r²SCAN+rVV10 can put the wrong valley lowest, as it does in Ge.", "Through its 8 Se, Ba shares edges with 8 Au and 2 Ge, and corners with 8 Ba and 4 Ge. Through its 4 Se, Au shares edges with 4 Ba, and corners with 4 Au (Au–Se–Au 143°) and 4 Ge. Through its 4 Se, Ge shares edges with 2 Ba, and corners with 4 Ba and 8 Au.", "The relaxed crystal is itself among the listed phases, one from OQMD.", "No moments survive from a start with parallel spins.", "The band gap is direct, at the zone-boundary point k = (0, 0, 1). Here k is in the reciprocal axes of the conventional cell.", "At its size, the gap in r²SCAN+rVV10 is typically 20 to 40% too narrow, by our tests, and can be under half the real one."]}, "run_times": {"relaxation_and_ground_state": ["The learned potential PET-MAD, first guess at the structure, which DFT may not use (8 atoms): 9 s on 4 vCPUs (AMD EPYC).", "Our DFT code, r²SCAN+rVV10 single point, 4 runs (8 atoms): from 10 s (4×4×4 k-mesh) to 19 s (6×6×6 k-mesh) on 4 vCPUs (AMD EPYC), summing to 63 s.", "Our DFT code, r²SCAN+rVV10 relaxation (8 atoms, 96 k-points, 7 steps): 16 s on 16 vCPUs (AMD EPYC).", "Our DFT code, r²SCAN+rVV10 single point with band energies (8 atoms, 108 k-points, bands at 95 k-points): 13 s on 16 vCPUs (AMD EPYC).", "Our DFT code, r²SCAN+rVV10 single point with band energies (8 atoms, 108 k-points, bands at 4 k-points): 15 s on 4 vCPUs (AMD EPYC).", "Our DFT code, r²SCAN+rVV10+SOC single point with band energies (8 atoms, 4×4×4 k-mesh, bands at 9 k-points): 19 s on 16 vCPUs (AMD EPYC).", "Together these used 19 vCPU-minutes."]}}